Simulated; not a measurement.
{"capacitor": "A film of tetragonal (P4mm) PbTiO₃ (001), 17 cation planes thick, ending in PbO, at the polar bulk's lattice, between Cr(001) electrodes", "model": "It's a periodic stack at 0 K, which starts as one domain with abrupt, coherent interfaces, though the search may move their outermost anions. One slab of the electrode joins the film's top to the next image's bottom, which shorts the capacitor. The cell's area is 15.0 Å², each plane has 1 of the film's cations, and the electrodes are strained onto it. All but three planes at each face of the film move sideways as one, so in its middle the octahedra can't tilt, nor the film polarise in its plane. Each electrode is centred on the fourfold axis of a simple perovskite's cell, and the stack is held to whatever symmetry it has.", "method": "Plane-wave PAW DFT in VASP 6.6.1 at 520 eV, with 6 irreducible k-points, Gaussian smearing of 0.15 eV and no spin. For each face the learned potential PET-MAD proposed structures, from the registries that keep a simple perovskite's fourfold axis, at one orientation of the electrode. Where it found several low ones, they were ranked by three DFT steps each, in a film of 9 cation planes whose middle was held as in the bulk. The whole stack's atoms and its third cell vector were then relaxed in r²SCAN+rVV10, with PET-MAD proposing the steps. Every other method is a single point on that structure. A barrier is the distance from the Fermi level to the film's band edge, extrapolated to its outermost cations along the straight line of the electrostatic potential at its middle's atoms, whose slope is the field. In a polar (001) fluorite that line is fitted with a tail from each face, which falls to 31% a plane, so its field is the one that the middle would have without the faces' distortions. r²SCAN+rVV10's edges are those of a crystal that repeats the film's middle, on a Γ-centred mesh and without spin–orbit coupling. Each other method's edges are those, moved by its difference from r²SCAN+rVV10 in the bulk. r²SCAN+rVV10, PBEsol, LDA and RPBE, whose gaps are too small, are each self-consistent in the whole stack. The values with HSE06's edges keep r²SCAN+rVV10's potential and Fermi level in the stack. HSE06's shift of the bulk's edges is calculated with the PAW file Pb_d, and everything else with Pb_d_GW. The polarisation is the Berry phase of the crystal that repeats the middle, and the displacement field adds the electrons' response to the film's field, by PBEsol's optical permittivity. A layer's offset is null where it lacks a fifth or more of the bulk's anions. A contact is a pair within 1.2 times the sum of its covalent radii, and isn't a bond where anions lie between two metals.", "known_errors": "These ideal interfaces miss our marks against measured ones, which are rough, oxidised and full of defects. Our 52 barriers with HSE06's edges are a mean of 0.6 eV (28%) off, counting three that we couldn't calculate as wholly wrong, and their changes between electrodes 0.47 eV (94%), with 71% of signs right. In GaN the Fermi level always came out too near the valence band, by up to 1.2 eV. In our own tests, HSE06 in the whole stack differed from its edges alone by a mean of 0.15 eV, and by up to 0.7 (25%). An electrode twice as thick moved two stacks' barriers by up to 0.07 eV (3%), and Quantum ESPRESSO matched VASP's PBEsol barriers to a mean of 0.01 eV (under 1%). The barriers' changes on switching also miss our mark. Eight are a mean of 0.7 eV (130%) from measured ones, which is worse than guessing no change. SrRuO₃'s screening length on BaTiO₃ is 2.1 and 3.4 times two measured ones. An electrode twice as thick moved two stacks' changes by 0.05 eV (14 and 10%). Faces of nearly the same energy can have very different barriers, and the search can miss a lower one. Between HfO₂, Hf₀.₅Zr₀.₅O₂ and ZrO₂ on one electrode, beyond the usual shift between those films, 30% of the barriers differed by over 0.25 eV (14% of their mean), and the worst by 2.5 eV, which can reverse the change on switching. So such a difference may come from the face that was found, and not from the film or electrode.", "numerical_checks": "The relaxation took 16 DFT points, and left a largest force of 0.018 eV/Å. A single point with spin ended with moments of up to 2.82 µB, on Cr, and an energy 2.269 eV a cell lower. A finer k-mesh moves PBEsol's barriers by up to 0.069 eV (4.1% of its gap), and the voltage across the film from 0.155 to 0.175 V (by 13%). Spin moves r²SCAN+rVV10's barriers by up to 0.010 eV (0.5% of its gap), and the voltage across the film from 0.169 to 0.153 V (by 10%).", "doubts": ["Some of these results are doubtful; see the notes after them."], "the_film's_bulk": {"lattice": "stress-free", "atoms_in_its_cell": 5, "that_cell's_r²SCAN+rVV10_edges_A": [3.879, 3.879, 4.179], "angles_deg": [90.0, 90.0, 90.0], "gaps_eV": {"r²SCAN+rVV10": 2.04, "PBEsol": 1.7, "LDA": 1.64, "RPBE": 1.78, "TASK": 2.55, "HSE06": 2.94}, "the_polar_phase's_r²SCAN+rVV10_polarisation_across_the_film_uC_per_cm2": 91.8, "its_PBEsol_optical_permittivity": 6.77}, "the_electrodes": {"crystal": "bcc Cr", "face": "Cr(001)", "r²SCAN+rVV10_bulk_a_b_c_A": [2.82, 2.82, 2.82], "principal_strains_to_fit_the_film_percent": [-2.8, -2.8], "atomic_planes": 7, "atoms_in_its_first_plane": {"Cr": 2}}, "on_switching": {"about": "The downward state is the upward one inverted. Each electrode keeps one registry in both polarities, but its bonding can change. The effective screening length is ε₀ times the barrier's change over the displacement field's, and is negative where that bonding outweighs the imperfect screening.", "either_electrode": {"electron_barrier_with_the_polarisation_pointing_away_less_towards_it_eV": {"the_methods_agree_in_sign": "yes"}}}, "polarised_upwards": {"outcome": "It stays polar, with 102% of the bulk's polarisation across its middle.", "between_the_outermost_cation_planes_A": 33.14, "barriers_at_the_bottom_and_top_eV": {"HSE06's edges on r²SCAN+rVV10's line-up": {"for_electrons": [0.56], "for_holes": [2.39]}, "r²SCAN+rVV10": {"for_electrons": [-0.13, 0.04], "for_holes": [2.18, 2.01]}, "PBEsol": {"for_electrons": [-0.14, 0.02], "for_holes": [1.84, 1.69]}, "LDA": {"for_electrons": [-0.14, 0.01], "for_holes": [1.79, 1.64]}, "RPBE": {"for_electrons": [-0.13, 0.02], "for_holes": [1.92, 1.77]}, "PBEsol_on_a_finer_k-mesh": {"for_electrons": [-0.09, 0.09], "for_holes": [1.8, 1.62]}, "r²SCAN+rVV10_with_spin": {"for_electrons": [-0.12, 0.03], "for_holes": [2.18, 2.02]}}, "r²SCAN+rVV10_in_the_middle": {"upward_polarisation_of_its_structure_at_no_field_uC_per_cm2": 93.6, "upward_displacement_field_uC_per_cm2": 93.9, "strain_across_the_film_percent": 0.1}, "r²SCAN+rVV10_cation_planes_from_the_bottom": {"height_A": [0.0, 1.9, 4.19, 6.12, 8.38, 10.32, 12.57, 14.5, 16.75, 18.68, 20.93, 22.86, 25.1, 27.04, 29.24, 31.21, 33.14], "cations'_offset_above_their_layer's_anions_A": [0.59, 0.38, 0.54, 0.37, 0.5, 0.35, 0.49, 0.35, 0.48, 0.35, 0.48, 0.34, 0.47, 0.34, 0.43, 0.39, 0.04], "that_offset_in_the_bulk_A": [0.47, 0.34, 0.47, 0.34, 0.47, 0.34, 0.47, 0.34, 0.47, 0.34, 0.47, 0.34, 0.47, 0.34, 0.47, 0.34, 0.47], "states_at_the_Fermi_level_per_eV_and_cation": [0.1, 0.42, 0.011, 0.29, 0.0029, 0.18, 0.0015, 0.12, 0.001, 0.091, 0.001, 0.093, 0.0016, 0.11, 0.013, 0.88, 0.14], "cations'_mean_Bader_charge_e": [1.28, 2.25, 1.42, 2.27, 1.42, 2.28, 1.42, 2.28, 1.42, 2.28, 1.43, 2.28, 1.42, 2.28, 1.42, 2.23, 0.69]}, "r²SCAN+rVV10_interfaces": {"bottom": {"outermost_cations_to_the_electrode's_first_plane_A": 2.5, "that_plane's_buckling_A": 0.4, "outermost_non-metals'_heights_beyond_those_cations_A": {"O": [0.59]}, "contacts_from_the_film_to_the_electrode": [{"pair": "O–Cr", "per_nm2": 6.6, "shortest_and_mean_A": [1.71, 1.71]}, {"pair": "Pb–Cr", "per_nm2": 6.6, "shortest_and_mean_A": [2.7, 2.7]}], "Bader_charge_of_the_electrode's_nearer_half_e_per_nm2": 3.37, "outermost_non-metals'_mean_Bader_charges_e": {"O": -1.16}, "search": "PET-MAD relaxed 4 structures, and DFT tried 2. In J/m² over the chosen one, as the mean of both polarities, they had 0.00, 0.28 in r²SCAN+rVV10, roughly, and 0.00, 0.12 on PET-MAD."}, "top": {"outermost_cations_to_the_electrode's_first_plane_A": 2.27, "that_plane's_buckling_A": 0.62, "outermost_non-metals'_heights_beyond_those_cations_A": {"O": [-0.04]}, "contacts_from_the_film_to_the_electrode": [{"pair": "O–Cr", "per_nm2": 6.6, "shortest_and_mean_A": [1.99, 1.99]}, {"pair": "Pb–Cr", "per_nm2": 33.2, "shortest_and_mean_A": [2.58, 3.21]}], "Bader_charge_of_the_electrode's_nearer_half_e_per_nm2": 1.93, "outermost_non-metals'_mean_Bader_charges_e": {"O": -1.25}, "search": "PET-MAD relaxed 4 structures, and DFT tried 2. In J/m² over the chosen one, as the mean of both polarities, they had 0.00, 0.28 in r²SCAN+rVV10, roughly, and 0.00, 0.12 on PET-MAD."}}, "r²SCAN+rVV10_structure": {"formula": "Pb9O25Ti8Cr14", "cell_A": [[3.879, 0.0, 0.0], [0.0, 3.879, 0.0], [0.0, 0.0, 46.617]], "atoms_x_y_z_A": "Cr 0.00 0.00 -5.40; Cr 1.94 1.94 -5.39; Cr 1.94 0.00 -3.91; Cr 0.00 1.94 -3.91; Cr 0.00 0.00 -2.70; Cr 1.94 1.94 -2.30; O 1.94 1.94 -0.59; Pb 0.00 0.00 0.00; O 1.94 0.00 1.51; O 0.00 1.94 1.51; Ti 1.94 1.94 1.90; O 1.94 1.94 3.65; Pb 0.00 0.00 4.19; O 1.94 0.00 5.75; O 0.00 1.94 5.75; Ti 1.94 1.94 6.12; O 1.94 1.94 7.88; Pb 0.00 0.00 8.38; O 1.94 0.00 9.96; O 0.00 1.94 9.96; Ti 1.94 1.94 10.32; O 1.94 1.94 12.08; Pb 0.00 0.00 12.57; O 1.94 0.00 14.15; O 0.00 1.94 14.15; Ti 1.94 1.94 14.50; O 1.94 1.94 16.27; Pb 0.00 0.00 16.75; O 1.94 0.00 18.34; O 0.00 1.94 18.34; Ti 1.94 1.94 18.68; O 1.94 1.94 20.45; Pb 0.00 0.00 20.93; O 1.94 0.00 22.52; O 0.00 1.94 22.52; Ti 1.94 1.94 22.86; O 1.94 1.94 24.63; Pb 0.00 0.00 25.10; O 1.94 0.00 26.70; O 0.00 1.94 26.70; Ti 1.94 1.94 27.04; O 1.94 1.94 28.81; Pb 0.00 0.00 29.24; O 1.94 0.00 30.83; O 0.00 1.94 30.83; Ti 1.94 1.94 31.21; O 1.94 1.94 33.10; Pb 0.00 0.00 33.14; Cr 1.94 1.94 35.09; Cr 0.00 0.00 35.72; Cr 1.94 0.00 36.93; Cr 0.00 1.94 36.93; Cr 1.94 1.94 38.37; Cr 0.00 0.00 38.38; Cr 1.94 0.00 39.81; Cr 0.00 1.94 39.81"}}, "notes_on_the_results": {"doubts": ["In this stack, in r²SCAN+rVV10 a band edge at a face is past the Fermi level, so carriers have spilled into the film and fill its middle. ", "In this stack, the top face's electron barrier hardly rises from PBEsol to r²SCAN+rVV10, though the gap does, so electrons in the film probably pin it, and its value with HSE06's edges may be too high."]}, "run_times": ["r²SCAN+rVV10 relaxation of the film's bulk crystal in VASP (5 atoms): 538 s on 32 vCPUs (AMD EPYC).", "r²SCAN+rVV10, PBEsol, LDA, RPBE, TASK band edges of the film's bulk crystal in VASP (5 atoms): 48 s on 32 vCPUs (AMD EPYC).", "r²SCAN+rVV10, HSE06 band edges of the film's bulk crystal in VASP (5 atoms): 689 s on 32 vCPUs (AMD EPYC).", "r²SCAN+rVV10 Berry phases and PBEsol optical permittivity of the film's bulk crystal in VASP (5 atoms): 880 s on 32 vCPUs (AMD EPYC).", "r²SCAN+rVV10 relaxation of an electrode's bulk crystal in VASP (2 atoms): 142 s on 16 vCPUs (AMD EPYC).", "search for an interface's structure with the learned potential PET-MAD, 2 runs (31 atoms): 47 to 55 s each on 8 vCPUs (Intel Xeon).", "first relaxation of a capacitor with the learned potential PET-MAD, 3 runs (36 to 56 atoms): 19 to 24 s each on 8 vCPUs (Intel Xeon).", "r²SCAN+rVV10 relaxation of a capacitor in VASP, with steps from PET-MAD, 4 runs (36 to 56 atoms): 616 to 3,270 s each on 32 vCPUs (AMD EPYC, Intel Xeon).", "r²SCAN+rVV10 single point of a capacitor in VASP, with Bader charges by critic2, 2 runs (56 atoms): 463 to 563 s each on 32 vCPUs (AMD EPYC, Intel Xeon).", "PBEsol, LDA, RPBE single points of a capacitor in VASP (56 atoms): 373 s on 32 vCPUs (AMD EPYC).", "PBEsol single point of a capacitor in VASP (56 atoms): 501 s on 32 vCPUs (Intel Xeon).", "r²SCAN+rVV10 single point of a capacitor with spin in VASP (56 atoms): 1,496 s on 32 vCPUs (AMD EPYC).", "single points of a capacitor in VASP, with no result: 711 s on 32 vCPUs (AMD EPYC).", "r²SCAN+rVV10 band edges and Berry phase of a crystal that repeats the film's middle in VASP (5 atoms): 105 s on 32 vCPUs (AMD EPYC)."]}